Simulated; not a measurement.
{"formula": "BaSrAg2S2F2", "space_group": "P4mm", "property": "electronic permittivity and Born charges", "method": {"name": "HSE06 perturbation theory, with the ions held, on the structure from r²SCAN", "program": "dft", "known_error": "In our tests of HSE06 on 19 crystals without moments, the electronic permittivity was typically 2% from the measured one, and at worst 35% too low."}, "notes": ["The indices and the reflectance, at normal incidence, hold well below the gap and above the vibrations, and the polarisability is by Clausius and Mossotti's relation. A single permittivity is a mean over directions, and the single index and the reflectance follow from the mean electronic permittivity. The principal indices are listed lowest first, and the birefringence is their spread.", "Tensors have x along a and y in the plane of a and b, and a Born tensor is that of the atom at its site's listed position, with a row for each direction of the field. An element's sites are numbered in the structure's order.", "The structure's stability wasn't tested in HSE06.", "The remaining notes are on the crystal's structure and ground state.", "r²SCAN puts Cu's and Ag's filled d levels too high, so such a compound's gap is typically 0.6 to 1.1 eV too narrow, and can close."], "structure": {"cell": {"a": 4.155, "c": 9.253}, "sites": [["Ag", "2c", 0.5, 0, 0], ["Ba", "1a", 0, 0, 0.3447], ["Sr", "1b", 0.5, 0.5, 0.666], ["S", "1a", 0, 0, 0.8176], ["S", "1b", 0.5, 0.5, 0.1862], ["F", "2c", 0.5, 0, 0.5192]], "relaxed_in": "r²SCAN", "starting_structure": "a calculated one from the Open Quantum Materials Database"}, "values": {"electronic_permittivity": 4.52, "refractive_index": 2.13, "principal_refractive_indices": [1.977, 2.196, 2.196], "birefringence": 0.22, "reflectance_below_the_gap": 0.13, "electronic_polarisability_Å3_per_formula_unit": 20.6, "electronic_permittivity_tensor": [[4.82, 0, 0], [0, 4.82, 0], [0, 0, 3.91]], "born_charges_e": [{"site": "Ag", "mean": 0.98, "tensor": [[1.21, 0, 0], [0, 1.15, 0], [0, 0, 0.58]]}, {"site": "Ba", "mean": 2.92, "tensor": [[2.72, 0, 0], [0, 2.72, 0], [0, 0, 3.31]]}, {"site": "Sr", "mean": 2.86, "tensor": [[2.71, 0, 0], [0, 2.71, 0], [0, 0, 3.15]]}, {"site": "S1", "mean": -2.18, "tensor": [[-2.5, 0, 0], [0, -2.5, 0], [0, 0, -1.54]]}, {"site": "S2", "mean": -2.25, "tensor": [[-2.56, 0, 0], [0, -2.56, 0], [0, 0, -1.65]]}, {"site": "F", "mean": -1.65, "tensor": [[-1.44, 0, 0], [0, -1.28, 0], [0, 0, -2.22]]}]}, "ground_state": {"method": "r²SCAN", "program": "dft", "energy_above_hull_meV_per_atom": 6, "magnetic_order": "none"}, "run_times": {"this_property": ["HSE06 single point (8 atoms, 32 k-points): 13 s on 16 vCPUs (Intel Xeon).", "HSE06 DFPT permittivity and Born charges with their ground state (8 atoms, 32 k-points, 128-point k-mesh for the field's response in a reduced basis, 600-point k-mesh for the sum of the electric susceptibility, 18-point k-mesh for the exact exchange in that response): 13 min on 16 vCPUs (Intel Xeon).", "Together these used 3.6 vCPU-hours."]}}